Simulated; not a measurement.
{"formula": "La2Ir3Al", "space_group": "R-3m", "property": "relaxed structure and formation energy", "method": {"name": "r²SCAN", "program": "our DFT code", "known_error": "On alloys and other crystals with few anions or none in our tests, it missed measured formation enthalpies by 0.05 eV per atom and volumes by 1.5% on average. Its competing phases and elements may have used any of our builds. Put on one zero, their energies agreed within 0.13 meV per atom in nine of ten, but about one magnetic run in fifty ended in another state."}, "notes": ["A learned potential took the relaxation's first steps, and DFT finished it. No distortion of lower symmetry was looked for, except any that an order of spins or orbitals brings, so the crystal may be unstable against one.", "The values with spin–orbit coupling rest on a further run, with no atom moved. All the others leave it out. In our tests on six compounds, our DFT code and VASP differed by 0.01 eV per atom on average in the coupling's effect on the formation energy.", "The hull is built from a list of measured and predicted phases of these elements, in the same method. Most of those were relaxed by a learned potential and then loosely by DFT, which in a few left the potential's cell as it was.", "In our tests the cohesive energies of 22 transition metals missed by 0.4 eV per atom on average, and a compound carries its elements' errors in proportion.", "The states at the Fermi level are averaged over about 0.1 eV.", "The formation energy is relative to double hcp La, fcc Ir and fcc Al.", "Our list of phases has no other structure of this formula, so none was compared."], "values": {"formation_energy_eV_per_atom": -0.866, "energy_above_hull_meV_per_atom": 13, "cohesive_energy_eV_per_atom": 6.34, "band_gap_eV": 0.0, "states_at_fermi_level_per_eV_per_atom": 0.34, "unenhanced_sommerfeld_coefficient_mJ_per_K2_per_mol_of_atoms": 0.81, "density_g_per_cm3": 12.72, "volume_Å3_per_atom": 19.18, "magnetic_order": "none", "formation_energy_with_spin_orbit_eV_per_atom": -0.848, "band_gap_with_spin_orbit_eV": 0.0, "states_at_fermi_level_with_spin_orbit_per_eV_per_atom": 0.34, "dimensions_of_bonding": 3, "is_polar": false, "nearest_neighbours_Å": {"Ir–Al": 2.61, "La–Ir": 2.97}, "neighbours": {"La": "9 Ir (3 at 2.97 and 6 at 3.27 Å), 4 La (1 at 3.13 and 3 at 3.44 Å) and 3 Al at 3.35 Å", "Ir": "2 Al at 2.61 Å (180° apart), 4 Ir at 2.87 Å and 6 La (2 at 2.97 and 4 at 3.27 Å) [icosahedron]", "Al": "6 Ir at 2.61 Å and 6 La at 3.35 Å [icosahedron]"}, "lowest_mixture_of_other_formulas": [{"formula": "LaIr", "space_group": "P6_3/mmc", "share_of_atoms": 0.667, "formation_energy_eV_per_atom": -0.8, "structure_is_from": "Alexandria"}, {"formula": "IrAl", "space_group": "Pm-3m", "share_of_atoms": 0.333, "formation_energy_eV_per_atom": -1.037, "structure_is_from": "the Materials Project"}], "energy_above_that_mixture_meV_per_atom": 13}, "structure": {"cell": {"a": 5.746, "c": 12.072}, "sites": [["La", "6c", 0, 0, 0.3704], ["Ir", "9d", 0.5, 0, 0.5], ["Al", "3a", 0, 0, 0]], "relaxed_in": "r²SCAN", "before_relaxation": {"source": "a calculated one from the Alexandria database", "space_group": "R-3m", "cell": {"a": 5.748, "c": 12.193}, "sites": [["La", "6c", 0, 0, 0.3717], ["Ir", "9d", 0.5, 0, 0.5], ["Al", "3a", 0, 0, 0]]}}, "notes_on_the_results": {"notes": ["The relaxed crystal is itself among the listed phases, one from Alexandria.", "No lower state came from starting with parallel spins."]}, "run_times": {"relaxation_and_ground_state": ["The learned potential PET-MAD, first guess at the structure, which DFT may not use (6 atoms): 11 s on 4 vCPUs (AMD EPYC).", "Our DFT code, r²SCAN single point, 5 runs (6 atoms): from 10 s (7×7×7 k-mesh, light settings) to 19 s (784 k-points) on 4 vCPUs (Intel Xeon), summing to 69 s.", "Our DFT code, r²SCAN relaxation (6 atoms, 7×7×7 k-mesh, 6 steps): 26 s on 4 vCPUs (Intel Xeon).", "Our DFT code, r²SCAN single point with band energies (6 atoms, 500 k-points, bands at 247 k-points): 27 s on 4 vCPUs (Intel Xeon).", "Our DFT code, r²SCAN single point with density of states (6 atoms, 175 k-points, 1,400-point k-mesh for the density of states): 15 s on 4 vCPUs (Intel Xeon).", "Our DFT code, r²SCAN+SOC single point with density of states (6 atoms, 175 k-points, 1,400-point k-mesh for the density of states): 20 s on 16 vCPUs (Intel Xeon).", "Together these used 15 vCPU-minutes."]}}